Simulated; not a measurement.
{"molecule": "RuH2", "what": "How ruthenium dihydride ionises, takes up an electron and breaks into ions, in the gas", "formula": "H2Ru", "about": "Each species is calculated as one molecule in vacuum, in its lowest form found. Molecules are chosen to fill series, and some have never been made.", "series": ["The ions of MH2, in the gas", "The ions of RuHX, in the gas", "The ions of RuX2, in the gas", "The ions of RuOₙH2, in the gas", "The ions of RuCp₂₋ₙHₙ, in the gas", "The ions of Ru(MeCp)₂₋ₙHₙ, in the gas", "The ions of RuHₙ, in the gas", "The ions of RuH2Fₙ, in the gas", "The ions of RuH₂₋ₙFₙ, in the gas", "The ions of RuH2Clₙ, in the gas", "The ions of RuH₂₋ₙClₙ, in the gas", "The ions of RuH2(CO)ₙ, in the gas", "The ions of RuH2(PF3)ₙ, in the gas", "Ions by the loss of H from MH2, in the gas", "Ions by the loss of H from RuHX, in the gas", "Ions by the loss of X from RuHX, in the gas", "Ions by the loss of X from RuX2, in the gas", "Ions by the loss of H from RuOₙH2, in the gas", "Ions by the loss of H from RuHₙ, in the gas", "Ions by the loss of H from RuH2Fₙ, in the gas", "Ions by the loss of H from RuH2Clₙ, in the gas", "Ions by the loss of H from RuH2(CO)ₙ, in the gas", "Ions by the loss of H from RuH2(PF3)ₙ, in the gas"], "method": {"program": "PySCF 2.15.1, with density fitting. Our own code converges most of its orbitals, by direct minimisation, moves the atoms, and does some of its sums in a faster order.", "structures": "Relaxed in ωB97X-D3(BJ) and def2-TZVP (def2-SVP on C and H past 12 atoms), with core potentials beyond Kr, and with diffuse s and p functions for an anion. Differences of its forces gave the harmonic vibrations. Hirshfeld's charges and spins rest on spherical, spin-restricted Hartree–Fock atoms in their ground configurations, with fractional fillings.", "search": "A neutral's shapes, conformers and spins were searched with the learned potential OrbMol-v2, and then with DFT. Each ion was relaxed in its likely spins, first in def2-SVP, from the neutral's structure, from forms that the potential proposed and, with up to 8 atoms, from stretched and bent ones. It's the lowest form that any start reached, even if its bonds changed. Other isomers weren't searched for, and may lie lower.", "energies": "Differences of single points on those structures, with all electrons and scalar relativity (X2C), in x2c-TZVPPall with diffuse s, p and d functions (on H, x2c-TZVPall with a diffuse s). Each electronic state is the lowest found in ωB97X-D3(BJ), and the other methods start from it. Open shells are unrestricted, and so is a singlet where that was found to lower it. The main method is ωB97M-V, whose VV10 term is added after convergence, and B2GP-PLYP is a double hybrid. Each species has the spin that is lowest in ωB97M-V, unless all three other functionals put another lower. PBE0, and r²SCAN more so, tend to spread a hole or an extra electron too widely, which makes such ions too stable. An anion counts only if it holds its electron, in ωB97M-V and at its own structure, since the energy of one that doesn't depends on the basis.", "CCSD(T)": "On BHandHLYP's determinant of the same state, in x2c-QZVPPall with diffuse s to f functions (on H, x2c-TZVPPall with diffuse s and p). The empty orbitals are cut to the natural ones with fillings over about 10⁻⁴, and MP2 adds the rest. The valence is correlated, with the outer core of groups 1 to 12 and the filled d shell of groups 13 and 14. It isn't extrapolated to a complete basis.", "shared_terms": "Every method's value includes the same spin–orbit shift, from two-component X2C with Boettger's screening, in a split-valence basis, with 30% exact and 70% non-collinear Slater exchange, whose spin part is scaled where a transition metal's spin would otherwise change. In tests that scaling itself lowered a state by up to 0.14 eV (2% of an ionisation energy), and which states had it isn't recorded. The shift can also miss much of a degenerate level's lowering, which matters most in small radicals of heavy metals. Adiabatic values and thresholds are for 0 K, with the same unscaled zero-point energies. Vertical ones have none. An affinity is positive where the anion lies below the neutral."}, "checks_against_measurements": ["On 24 measured vertical ionisation energies of transition metals' compounds (d⁰ and d¹⁰ halides and oxides, metallocenes and two carbonyls), ωB97M-V is off by a mean of 0.22 eV (2.3%), which passes the limit of 5% that was set beforehand, as do its trends. It had no case like this one, so this counts as unchecked.", "On 23 measured adiabatic ionisation energies of transition metals' compounds (small oxides, carbonyls, Cp compounds and three monofluorides), ωB97M-V is off by a mean of 0.22 eV (2.9%), which passes the limit of 5% that was set beforehand, as do its trends. It had no case like this one, so this counts as unchecked.", "On 36 measured adiabatic electron affinities of transition metals' compounds (mostly oxides and carbonyls, with only two halides), ωB97M-V is off by a mean of 0.20 eV (9.8%), which passes the limit of 12% that was set beforehand, as do its trends. It had no case like this one, so this counts as unchecked.", "On 14 measured vertical detachment energies (two thirds of them of metal halides' closed-shell anions), ωB97M-V is off by a mean of 0.13 eV (2.7%), but that is too few to judge. It gave no value for 1 more. Its mean signed error is -2.0%, and its largest is 0.22 eV. Its differences between related molecules are 17% off, and 5 of the 5 that are clearly not zero have the right sign. The other methods' mean errors are PBE0-D3(BJ) 11.1% on 14, r²SCAN-D4 15.0% on 14, B2GP-PLYP-D3(BJ) 5.4% on 14, CCSD(T) 1.2% on 14.", "On 16 measured thresholds of dissociative ionisation (of halomethanes, three hydrides and three carbonyls), ωB97M-V is off by a mean of 0.25 eV (2.1%), which passes the limit of 3% that was set beforehand, as do its trends. It had no case like this one, so this counts as unchecked.", "Vertical affinities and the other thresholds have no check of their own."], "check_of_the_search": "120 of these molecules, of up to 25 atoms, were drawn at random and calculated again from other starts, with twice the search. Of 63 main-group ones, 59 kept their ionisation energies and adiabatic affinity within 0.05 eV (about 0.5% of an ionisation energy), and in 1 a value changed by over 0.2 eV or only one search found the ion. Of 57 with a transition metal, 54 kept their ionisation energies and adiabatic affinity within 0.05 eV (about 0.5% of an ionisation energy), and in none a value changed by over 0.2 eV or only one search found the ion.", "check_in_a_second_code": "Psi4 1.11 repeated ωB97M-V's single points for 56 small molecules drawn at random, from its own first guess and with no search for the electronic state. Of 99 adiabatic ionisation energies and affinities, 88 agree within 0.02 eV (about 0.2% of an ionisation energy, or 1% of an affinity), and 9 differ by over 0.1 eV. In 8 of those Psi4's total energies are the higher, as they would be if it stopped in a higher state. The median difference is 0.3 meV. ", "doubts": ["Some of these results are doubtful; see the notes after them."], "ionisation": {"vertical_ionisation_energy": {"eV": {"ωB97M-V": 8.36, "PBE0-D3(BJ)": 8.32, "r²SCAN-D4": 8.37, "B2GP-PLYP-D3(BJ)": 8.35, "CCSD(T)": 8.29}, "agreement": "They agree on its sign, and span 0.08 eV (1% of ωB97M-V's).", "of_which_eV": {"spin–orbit": -0.01}}, "adiabatic_ionisation_energy": {"the_ion_is": "rearranged", "eV": {"ωB97M-V": 7.32, "PBE0-D3(BJ)": 7.45, "r²SCAN-D4": 7.69, "B2GP-PLYP-D3(BJ)": 7.34, "CCSD(T)": 7.42}, "agreement": "They agree on its sign, and span 0.37 eV (5% of ωB97M-V's).", "of_which_eV": {"zero-point": 0.05, "spin–orbit": -0.01}}, "the_ion's_relaxation_from_the_neutral's_structure_in_ωB97M-V_eV": -1.09, "the_orbital_that_is_emptied_in_ωB97M-V": {"percent_on": {"Ru 4d": 100}, "rms_radius_Å": 1.0, "without_that_electron_it_is_a": "quartet"}, "notes": ["RuH2⁺ has 1 new H–H contact at a bonding distance (0.82 Å).", "A spectrum is unlikely to show the adiabatic value, since that form is so unlike the neutral, and a barrier may lie between them.", "In the search's def2-SVP, the lowest form with the neutral's bonds is a doublet 1.5 eV higher, which may not be a minimum."]}, "attachment": {"vertical_electron_affinity": {"eV": {"ωB97M-V": 0.46, "PBE0-D3(BJ)": 0.48, "r²SCAN-D4": 0.6, "B2GP-PLYP-D3(BJ)": 0.34, "CCSD(T)": 0.55}, "agreement": "They agree on its sign, and span 0.26 eV (57% of ωB97M-V's).", "of_which_eV": {"spin–orbit": 0.0}}, "adiabatic_electron_affinity": {"eV": {"ωB97M-V": 1.06, "PBE0-D3(BJ)": 0.87, "r²SCAN-D4": 0.85, "B2GP-PLYP-D3(BJ)": 0.98, "CCSD(T)": 1.07}, "agreement": "They agree on its sign, and span 0.22 eV (21% of ωB97M-V's).", "of_which_eV": {"zero-point": 0.11, "spin–orbit": 0.03}}, "anion's_vertical_detachment_energy": {"eV": {"ωB97M-V": 2.08, "PBE0-D3(BJ)": 1.88, "r²SCAN-D4": 1.95, "B2GP-PLYP-D3(BJ)": 1.97, "CCSD(T)": 1.95}, "agreement": "They agree on its sign, and span 0.20 eV (10% of ωB97M-V's).", "of_which_eV": {"spin–orbit": 0.01}}, "the_ion's_relaxation_from_the_neutral's_structure_in_ωB97M-V_eV": -0.46, "the_extra_electron's_orbital_in_the_relaxed_anion_in_ωB97M-V": {"percent_on": {"Ru 5s": 50, "Ru 4d": 46, "H 1s": 4}, "rms_radius_Å": 1.8, "without_that_electron_it_is_a": "quintet"}}, "breaking": {"a_threshold_is": "The least energy that an electron has to bring, for two parts at rest in their lowest forms. An ion can appear later than that, since no barrier or rate of breaking is calculated, and attachment happens only at the molecule's resonances, which aren't calculated either. A negative threshold means that the step gives out energy. To break a bond into neutrals or an ion pair, an electron usually has to excite the molecule first, which can take several eV more than the energy given. Only the breaks that are listed were calculated, and another, such as one within a ligand or the loss of H2 or HX, may need less.", "breaks": [{"parts": [{"species": "RuH", "name": "ruthenium monohydride", "spins": {"RuH": "quartet", "RuH⁺": "quintet", "RuH⁻": "triplet"}, "in_ωB97M-V_eV": {"adiabatic ionisation energy": 8.23, "adiabatic electron affinity": 0.66}}, {"species": "H", "name": "hydrogen atom", "spins": {"H": "doublet", "H⁺": "singlet", "H⁻": "singlet"}, "in_ωB97M-V_eV": {"adiabatic ionisation energy": 13.45, "adiabatic electron affinity": 0.76}}], "thresholds": [{"bond dissociation energy at 0 K": "RuH2 → RuH + H", "eV": {"ωB97M-V": 2.62, "PBE0-D3(BJ)": 2.51, "r²SCAN-D4": 2.65, "B2GP-PLYP-D3(BJ)": 2.52, "CCSD(T)": 2.62}, "agreement": "They agree on its sign, and span 0.14 eV (5% of ωB97M-V's).", "of_which_eV": {"zero-point": -0.19, "spin–orbit": -0.01}}, {"dissociative ionisation": "e⁻ + RuH2 → RuH⁺ + H + 2 e⁻", "eV": {"ωB97M-V": 10.85, "PBE0-D3(BJ)": 10.77, "r²SCAN-D4": 10.98, "B2GP-PLYP-D3(BJ)": 10.72, "CCSD(T)": 10.78}, "agreement": "They agree on its sign, and span 0.26 eV (2% of ωB97M-V's).", "of_which_eV": {"zero-point": -0.18, "spin–orbit": -0.01}, "dissociation_energy_of_RuH2⁺_into_these_in_ωB97M-V_eV": 3.53}, {"dissociative ionisation": "e⁻ + RuH2 → RuH + H⁺ + 2 e⁻", "eV": {"ωB97M-V": 16.07, "PBE0-D3(BJ)": 16.14, "r²SCAN-D4": 16.26, "B2GP-PLYP-D3(BJ)": 16.1, "CCSD(T)": 16.22}, "agreement": "They agree on its sign, and span 0.19 eV (1% of ωB97M-V's).", "of_which_eV": {"zero-point": -0.19, "spin–orbit": -0.01}, "dissociation_energy_of_RuH2⁺_into_these_in_ωB97M-V_eV": 8.75}, {"dissociative attachment": "e⁻ + RuH2 → RuH⁻ + H", "eV": {"ωB97M-V": 1.96, "PBE0-D3(BJ)": 1.9, "r²SCAN-D4": 1.94, "B2GP-PLYP-D3(BJ)": 2.01, "CCSD(T)": 1.88}, "agreement": "They agree on its sign, and span 0.13 eV (7% of ωB97M-V's).", "of_which_eV": {"zero-point": -0.2, "spin–orbit": -0.01}, "dissociation_energy_of_RuH2⁻_into_these_in_ωB97M-V_eV": 3.02}, {"dissociative attachment": "e⁻ + RuH2 → RuH + H⁻", "eV": {"ωB97M-V": 1.86, "PBE0-D3(BJ)": 1.92, "r²SCAN-D4": 1.97, "B2GP-PLYP-D3(BJ)": 2.01, "CCSD(T)": 1.9}, "agreement": "They agree on its sign, and span 0.15 eV (8% of ωB97M-V's).", "of_which_eV": {"zero-point": -0.19, "spin–orbit": -0.01}, "dissociation_energy_of_RuH2⁻_into_these_in_ωB97M-V_eV": 2.92}, {"ion pair": "e⁻ + RuH2 → RuH⁺ + H⁻ + e⁻", "eV": {"ωB97M-V": 10.09, "PBE0-D3(BJ)": 10.19, "r²SCAN-D4": 10.3, "B2GP-PLYP-D3(BJ)": 10.21, "CCSD(T)": 10.05}, "agreement": "They agree on its sign, and span 0.25 eV (2% of ωB97M-V's).", "of_which_eV": {"zero-point": -0.18, "spin–orbit": -0.01}}]}], "notes": ["In ωB97M-V the lowest dissociative ionisation here is e⁻ + RuH2 → RuH⁺ + H + 2 e⁻, at 10.85 eV. It's the lowest in the other methods too.", "In ωB97M-V the lowest dissociative attachment here is e⁻ + RuH2 → RuH + H⁻, at 1.86 eV. Another is lower in PBE0-D3(BJ), r²SCAN-D4 and CCSD(T)."]}, "structures": [{"species": "RuH2", "spin": "triplet", "⟨S²⟩_in_ωB97M-V": 2.01, "spins_relaxed": ["singlet", "triplet", "quintet"], "electronic_energies_of_other_low_spins_over_this_one_eV": {"singlet": {"ωB97M-V": 0.32, "PBE0-D3(BJ)": 0.35, "r²SCAN-D4": 0.33, "B2GP-PLYP-D3(BJ)": 0.36, "note": "This is a mixture of spins (⟨S²⟩ is 0.96 in ωB97M-V), so the pure singlet's gap may differ much. It's probably about twice as large."}}, "starts_relaxed": {"by the learned potential": 30, "by DFT": 16}, "in_ωB97X-D3(BJ)": {"parts": [{"part": "Ru", "count": 1, "Hirshfeld_charge_e": 0.23, "Hirshfeld_spin": 2.0}, {"part": "H", "count": 2, "distances_Å": {"Ru–H": 1.565}, "Hirshfeld_charge_e": -0.12, "Hirshfeld_spin": 0.0}], "angles_degrees": {"H–Ru–H": [76]}, "zero_point_energy_eV": 0.303, "harmonic_wavenumbers_cm⁻¹": "676 2060 2150", "atoms_Å": "Ru 0.000 0.000 0.000; H 0.453 0.634 1.357; H 1.441 -0.572 0.216"}}, {"species": "RuH2⁺", "spin": "quartet", "⟨S²⟩_in_ωB97M-V": 3.75, "spins_relaxed": ["doublet", "quartet", "sextet"], "electronic_energies_of_other_low_spins_over_this_one_eV": {"doublet": {"ωB97M-V": 0.52, "PBE0-D3(BJ)": 0.6, "r²SCAN-D4": 0.58, "B2GP-PLYP-D3(BJ)": 0.64, "note": "This is a mixture of spins (⟨S²⟩ is 1.46 in ωB97M-V), so the pure doublet's gap may differ much."}}, "starts_relaxed": {"by the learned potential": 40, "by DFT": 16}, "in_ωB97X-D3(BJ)": {"parts": [{"part": "Ru", "count": 1, "Hirshfeld_charge_e": 0.86, "Hirshfeld_spin": 2.95}, {"part": "H", "count": 2, "distances_Å": {"Ru–H": 1.803}, "Hirshfeld_charge_e": 0.07, "Hirshfeld_spin": 0.02}], "angles_degrees": {"H–Ru–H": [26]}, "zero_point_energy_eV": 0.351, "harmonic_wavenumbers_cm⁻¹": "806 1457 3390", "atoms_Å": "Ru 0.000 0.000 0.000; H -0.266 -0.882 -1.549; H -0.969 -0.479 -1.442"}}, {"species": "RuH2⁻", "spin": "quartet", "⟨S²⟩_in_ωB97M-V": 3.76, "spins_relaxed": ["doublet", "quartet", "sextet"], "starts_relaxed": {"by the learned potential": 40, "by DFT": 15}, "in_ωB97X-D3(BJ)": {"parts": [{"part": "Ru", "count": 1, "Hirshfeld_charge_e": -0.39, "Hirshfeld_spin": 2.95}, {"part": "H", "count": 2, "distances_Å": {"Ru–H": 1.786}, "Hirshfeld_charge_e": -0.31, "Hirshfeld_spin": 0.03}], "angles_degrees": {"H–Ru–H": [177]}, "zero_point_energy_eV": 0.194, "harmonic_wavenumbers_cm⁻¹": "91 100 1364 1576", "atoms_Å": "Ru 0.000 0.000 0.000; H -0.999 1.106 0.983; H 1.067 -1.100 -0.914"}}], "notes_on_the_results": {"doubts": ["The methods disagree on the spin of RuH⁺: the triplet is lower in ωB97M-V, by up to 0.20 eV. The relaxed RuH⁺ is taken as the quintet in every method.", "In ωB97M-V, RuH⁻ is a mixture of spins (⟨S²⟩ is 2.32, against 2.00 for a pure triplet), and no energy is corrected for that.", "In ωB97M-V, RuH2⁻ at the neutral's structure is a mixture of spins (⟨S²⟩ is 1.29, against 0.75 for a pure doublet), and no energy is corrected for that."]}, "run_times": ["search over shapes, conformers and spins, with the learned potential OrbMol-v2, 2 runs (2 to 3 atoms): 12 to 15 s each on 4 vCPUs (AMD EPYC).", "ωB97X-D3(BJ) relaxations of a neutral species, with its vibrations, and its single points in four functionals and with spin–orbit coupling, and its ions at that structure, its Hartree–Fock orbitals and its dipole in small fields, in PySCF, 3 runs (1 to 3 atoms): 6 to 270 s each on 4 vCPUs (AMD EPYC).", "CCSD(T) in a quadruple-zeta basis, in PySCF, 9 runs (1 to 3 atoms): 4 to 128 s each on 4 vCPUs (AMD EPYC).", "search over the ions' shapes, conformers and spins, with the learned potential OrbMol-v2 (3 atoms): 25 s on 4 vCPUs (AMD EPYC).", "ωB97X-D3(BJ) relaxations of a cation, with its vibrations, and its single points in four functionals and with spin–orbit coupling, in PySCF, 3 runs (1 to 3 atoms): 4 to 217 s each on 4 vCPUs (AMD EPYC).", "ωB97X-D3(BJ) relaxations of an anion, with its vibrations, and its single points in four functionals and with spin–orbit coupling, in PySCF, 3 runs (1 to 3 atoms): 4 to 175 s each on 4 vCPUs (AMD EPYC)."]}